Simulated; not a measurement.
{"formula": "KMnF3", "space_group": "Imma", "property": "refractive index and optical absorption", "method": {"name": "r²SCAN+U by independent particles, moved to HSE06's gap, without excitons, local fields, phonons or spin–orbit coupling", "program": "dft", "known_error": "We have no test on magnets, and in our tests on 54 other crystals with direct gaps over 1.2 eV, it missed the refractive index measured below the gap by 3% on average."}, "notes": ["In a magnet one shift for all transitions is crude, and those within an ion's own shell, which colour many such crystals, are missing.", "The onsets share the error of HSE06's gap. We have no test on such salts of divalent manganese, and in our tests on ten ionic halides without moments, to which it gave 4 to 6 eV, HSE06 was 1.1 to 2.6 eV narrower than the measured band gap.", "The remaining notes are on the crystal's structure and ground state.", "In our tests on five chlorides and bromides, the gap in r²SCAN with a U was up to 1.5 eV too narrow. We have tested no fluoride, whose gap may be several eV too narrow.", "r²SCAN+U can choose the wrong magnetic order, or give one to a crystal that really has none."], "values": {"refractive_index_at_long_wavelengths": 1.47, "electronic_permittivity": 2.17, "refractive_index_at_589_nm": 1.48, "birefringence_at_long_wavelengths": 0.002, "birefringence_at_589_nm": 0.003, "abbe_number": 75, "onset_of_direct_absorption_at_1_per_μm_eV": 6.31, "onset_above_band_gap_eV": 1.1, "onset_of_direct_absorption_at_10_per_μm_eV": 6.88, "direct_absorption_at_589_nm_per_μm": 0, "efficiency_of_an_ideal_solar_cell_0.5_μm_thick_by_direct_absorption_percent": 0.0}, "measured": ["Measured on KMnF3 (cubic perovskite, Pm-3m): electronic permittivity 2.1.", "Measured on KMnF3 (cubic, Pm-3m): electronic permittivity 2.1 (300 K, infrared reflection).", "Measured on KMnF3 (Pm-3m): refractive index 1.447 (at 589 nm).", "Measured on KMnF3 (cubic, Pm-3m): refractive index 1.4454 (at 643.3 nm, 298 K).", "Measured on KMnF3 (cubic, Pm-3m): refractive index 1.4458 (at 629 nm, 298 K)."], "structure": {"cell": {"a": 5.907, "b": 8.34, "c": 5.954}, "sites": [["K", "4e", 0, 0.25, 0.4973], ["Mn", "4a", 0, 0, 0], ["F", "4e", 0, 0.25, 0.9506], ["F", "8g", 0.25, 0.0259, 0.25]], "relaxed_in": "r²SCAN+U (U = 1.7 eV on Mn)", "starting_structure": "a calculated one from the Materials Project"}, "ground_state": {"method": "r²SCAN+U", "program": "dft", "energy_above_hull_meV_per_atom": 0, "magnetic_order": "antiferromagnetic"}, "notes_on_the_results": {"notes": ["Every transition is moved up by 1.05 eV, which makes the least direct gap 5.31 eV, as in HSE06. The band gap in HSE06 is 5.22 eV, and without phonons nothing is absorbed between the two.", "The transition across r²SCAN+U's least direct gap, at Γ, is forbidden or nearly so: its Kane energy 2|p|²/m is under 0.01 eV. No transition at that point up to 3.0 eV higher has a mean Kane energy of 1 eV.", "Direct absorption that is under 1 per μm, but can still matter in a thick piece, begins at the least direct gap of 5.31 eV.", "The polarisations' onsets lie close together: their spread, from where one reaches 1 per μm to where all do, is 0.04 eV.", "Up to 12 eV, the mean ε₂, smoothed by 0.1 eV, has peaks of 0.28 at 6.9 eV, 2.1 at 7.9 eV and 2.2 at 10.4 eV."]}, "run_times": {"this_property": ["HSE06 single point with band energies (10 atoms, 48 k-points, bands at 3 k-points, spin-polarised): 17 s on 16 vCPUs (AMD EPYC).", "r²SCAN+U single point with independent-particle optics (10 atoms, 300 k-points, 150-point k-mesh for the optics, 87 bands, k·p interpolation between the k-points, spin-polarised): 27 s on 16 vCPUs (AMD EPYC).", "r²SCAN+U single point with independent-particle optics (10 atoms, 300 k-points, 1 k-point for the optics, 29 empty bands, spin-polarised): 22 s on 16 vCPUs (AMD EPYC).", "Together these used 18 vCPU-minutes."]}}